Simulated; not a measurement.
{"material": "amorphous Zr₀.₇Ti₀.₃O₂ on 4H-SiC", "family": "amorphous insulators on GaN and silicon carbide", "design": {"channel": "4H-SiC", "host": "Zr", "guest": "Ti", "share": 0.3, "nitrogen": 0}, "what": "one cell of amorphous Zr₀.₇Ti₀.₃O₂", "formula": "Ti10Zr23O66", "method": "Quenched from the melt with the learned potential PET-MAD, which also gave the vibrations, and relaxed with its cell in r²SCAN (our DFT code). The gap with vibrations is from one snapshot, so its difference from the gap at rest is noisy. A gap is at Γ. It passes over one filled level for every 20 anions, and up to as many empty ones that are spread over fewer than ten atoms. The optical permittivity is from r²SCAN in VASP.", "check_against_measurements": {"summary": "Barriers for holes were compared with 18 photoemission values from three groups, mostly of simple oxides on GaN. A change of insulator within one group's values was 0.63 eV off, against 1.03 eV for predicting no change, but among the metal oxides alone it was hardly better than predicting no change. Barriers for electrons failed the same check (1.6 eV off, no better than no change), and oxynitrides, the interface's own dipole and the other properties are unchecked.", "properties": {"barrier for holes": {"bar": "missed, with an error in a change of 0.63 eV, where 0.5 was allowed and predicting no change gives 1.03", "least_change_taken_as_resolved": "0.65 eV"}}, "failed": {"barrier for electrons": "an error in a change of 1.63 eV, against a bar of 0.50 and 1.60 for predicting no change"}}, "known_limit": "Against 12 measured cases on GaN and SiC, ten of this method's conduction edges were within about 0.8 eV, as often high as low. MgO's was about 3 eV too low, and that of an oxide of Al and Ti 1.5 eV too high. So a change in the barrier for electrons between insulators was no better than predicting none.", "caveats": ["By our own rule, a cell is partly crystallised if its cations' strongest Bragg peak is over half a perfect crystal's. Glassy ones have 0.15 to 0.4 of it, and some lie between.", "The hybrid's gaps of these glasses can miss those of real films by about 2 eV either way. Silica's is 9.9 eV against a measured 8.9 (Afanas'ev and Stesmans, 2000), and MgO's barriers on GaN are 2.3 eV for holes and 0.1 for electrons, against a measured 1.2 and 2.8 (Supardan and colleagues, 2019)."], "quench_ps": 13.8, "partly_crystallised": false, "density_g_cm3": 4.832, "optical_permittivity_zz": 4.782, "gap_ev": {"r2scan": 3.63, "hse06": 4.863, "dielectric_dependent_pbe0": 5.233, "dielectric_dependent_pbe0_with_vibrations": 4.916}, "cations": {"Ti": {"anions_around": 5.8, "median_bond_angstrom": 1.964}, "Zr": {"anions_around": 6.609, "median_bond_angstrom": 2.156}}, "largest_force_left_ev_angstrom": 0.038, "structure_from_learned_potential": {"lattice_angstrom": [[10.764, 0.0, 0.0], [0.0, 10.764, 0.0], [0.0, 0.0, 10.764]], "sites_fractional": [["O", 0.2498, 0.3684, 0.7957], ["Zr", 0.1448, 0.9108, 0.394], ["O", 0.8547, 0.7239, 0.5002], ["O", 0.5866, 0.926, 0.527], ["Zr", 0.2333, 0.4966, 0.2004], ["Zr", 0.7617, 0.8473, 0.9754], ["O", 0.2191, 0.9608, 0.5766], ["Zr", 0.9387, 0.0183, 0.8069], ["O", 0.8991, 0.3432, 0.2399], ["O", 0.7651, 0.434, 0.6923], ["Ti", 0.8141, 0.577, 0.5857], ["O", 0.3544, 0.9853, 0.8033], ["O", 0.6075, 0.9935, 0.008], ["O", 0.4537, 0.2026, 0.9501], ["O", 0.6327, 0.7222, 0.9385], ["Ti", 0.4839, 0.7983, 0.4313], ["Zr", 0.8574, 0.1826, 0.1146], ["Zr", 0.5554, 0.5432, 0.2988], ["O", 0.5237, 0.3878, 0.4157], ["Zr", 0.4267, 0.021, 0.6154], ["O", 0.7716, 0.1158, 0.2526], ["O", 0.121, 0.5694, 0.8502], ["O", 0.2946, 0.1726, 0.6514], ["Ti", 0.2939, 0.874, 0.9225], ["O", 0.008, 0.3748, 0.7856], ["O", 0.8838, 0.675, 0.0339], ["O", 0.6989, 0.2553, 0.9979], ["O", 0.8158, 0.1887, 0.7857], ["O", 0.5062, 0.476, 0.9399], ["O", 0.5456, 0.9453, 0.2743], ["O", 0.8556, 0.0493, 0.9793], ["O", 0.7345, 0.6892, 0.6944], ["Ti", 0.8502, 0.3479, 0.8376], ["O", 0.2617, 0.5759, 0.6541], ["O", 0.1775, 0.6689, 0.2674], ["O", 0.1344, 0.7474, 0.5114], ["O", 0.3435, 0.1127, 0.1901], ["O", 0.735, 0.9495, 0.7872], ["O", 0.4007, 0.6414, 0.1965], ["Zr", 0.4183, 0.4795, 0.5667], ["Zr", 0.028, 0.637, 0.3943], ["Ti", 0.2996, 0.7783, 0.1887], ["Ti", 0.143, 0.1227, 0.5972], ["O", 0.4551, 0.1223, 0.4497], ["O", 0.9366, 0.3342, 0.9974], ["O", 0.2697, 0.4727, 0.017], ["Zr", 0.3382, 0.5409, 0.8523], ["O", 0.7111, 0.5087, 0.4717], ["Zr", 0.0459, 0.2792, 0.3424], ["Zr", 0.284, 0.1702, 0.8542], ["O", 0.8749, 0.6105, 0.2765], ["O", 0.5477, 0.1933, 0.2179], ["O", 0.9281, 0.9632, 0.6303], ["O", 0.0947, 0.1189, 0.7635], ["O", 0.0936, 0.4666, 0.3478], ["O", 0.9938, 0.8237, 0.3307], ["O", 0.2763, 0.3801, 0.5093], ["Zr", 0.6489, 0.1115, 0.8663], ["Ti", 0.4957, 0.0226, 0.1392], ["O", 0.2023, 0.0258, 0.9751], ["O", 0.1971, 0.7621, 0.0426], ["O", 0.1109, 0.0958, 0.4168], ["Ti", 0.1074, 0.3996, 0.9475], ["O", 0.145, 0.8367, 0.8133], ["O", 0.6654, 0.4699, 0.1648], ["O", 0.7787, 0.8745, 0.1515], ["O", 0.5308, 0.3456, 0.6459], ["Ti", 0.6631, 0.3511, 0.5528], ["Zr", 0.7709, 0.8717, 0.6041], ["O", 0.0564, 0.276, 0.5452], ["O", 0.3373, 0.8458, 0.3556], ["O", 0.179, 0.9388, 0.2093], ["O", 0.4216, 0.4099, 0.2085], ["O", 0.0308, 0.1474, 0.1876], ["Zr", 0.5398, 0.338, 0.0618], ["O", 0.0612, 0.5085, 0.088], ["Zr", 0.6505, 0.0757, 0.3839], ["O", 0.9272, 0.84, 0.8773], ["Zr", 0.1306, 0.4263, 0.6388], ["O", 0.7183, 0.2059, 0.5009], ["O", 0.4443, 0.6253, 0.4481], ["O", 0.9864, 0.5348, 0.5684], ["O", 0.4079, 0.8204, 0.5944], ["O", 0.4869, 0.5648, 0.7253], ["Zr", 0.2402, 0.7728, 0.6636], ["Zr", 0.3936, 0.251, 0.3257], ["Zr", 0.0478, 0.7083, 0.9477], ["Zr", 0.8054, 0.7947, 0.3057], ["O", 0.623, 0.7214, 0.3401], ["Ti", 0.1833, 0.0913, 0.1312], ["O", 0.5473, 0.108, 0.7172], ["O", 0.2156, 0.2985, 0.2587], ["O", 0.348, 0.7292, 0.843], ["O", 0.1757, 0.2491, 0.9939], ["O", 0.3919, 0.8885, 0.0752], ["Zr", 0.6418, 0.5788, 0.8337], ["O", 0.7824, 0.9409, 0.4239], ["Zr", 0.8614, 0.499, 0.1165], ["O", 0.7768, 0.4842, 0.9273]]}, "structure_after_r2scan": {"lattice_angstrom": [[10.786, 0.081, -0.23], [0.081, 10.762, 0.021], [-0.23, 0.021, 10.76]], "sites_fractional": [["O", 0.2534, 0.3652, 0.7974], ["Zr", 0.1418, 0.9106, 0.3891], ["O", 0.8529, 0.7239, 0.4993], ["O", 0.5843, 0.9233, 0.5277], ["Zr", 0.2334, 0.5013, 0.2021], ["Zr", 0.7672, 0.8468, 0.9722], ["O", 0.2197, 0.9592, 0.5736], ["Zr", 0.9391, 0.0235, 0.8091], ["O", 0.8995, 0.3456, 0.2356], ["O", 0.7707, 0.4367, 0.6888], ["Ti", 0.8171, 0.5766, 0.5811], ["O", 0.3513, 0.982, 0.8046], ["O", 0.6067, 0.9913, 0.0047], ["O", 0.452, 0.1999, 0.9547], ["O", 0.6339, 0.7269, 0.9291], ["Ti", 0.4827, 0.7901, 0.4424], ["Zr", 0.8549, 0.1825, 0.1168], ["Zr", 0.5588, 0.5403, 0.3056], ["O", 0.5227, 0.3841, 0.4229], ["Zr", 0.4248, 0.0189, 0.613], ["O", 0.7792, 0.1197, 0.2598], ["O", 0.1207, 0.5651, 0.848], ["O", 0.2909, 0.1703, 0.6506], ["Ti", 0.2921, 0.8721, 0.9206], ["O", 0.0103, 0.3728, 0.7851], ["O", 0.8835, 0.6724, 0.0214], ["O", 0.6952, 0.2531, 0.0067], ["O", 0.8131, 0.192, 0.7886], ["O", 0.5082, 0.4777, 0.9405], ["O", 0.5569, 0.9505, 0.2639], ["O", 0.8497, 0.0506, 0.9802], ["O", 0.7399, 0.6878, 0.6932], ["Ti", 0.8537, 0.3493, 0.8357], ["O", 0.2596, 0.574, 0.6576], ["O", 0.176, 0.6748, 0.2669], ["O", 0.1385, 0.7466, 0.5062], ["O", 0.3423, 0.1139, 0.1857], ["O", 0.7365, 0.9516, 0.7866], ["O", 0.3992, 0.6421, 0.202], ["Zr", 0.4166, 0.4739, 0.5711], ["Zr", 0.0272, 0.6396, 0.3914], ["Ti", 0.2997, 0.7802, 0.1898], ["Ti", 0.1391, 0.1208, 0.595], ["O", 0.4535, 0.1212, 0.4489], ["O", 0.9391, 0.3327, 0.9959], ["O", 0.271, 0.4718, 0.0197], ["Zr", 0.3385, 0.5386, 0.8556], ["O", 0.7113, 0.5061, 0.4657], ["Zr", 0.0504, 0.2823, 0.3397], ["Zr", 0.2841, 0.1677, 0.8534], ["O", 0.8713, 0.6171, 0.2695], ["O", 0.5486, 0.1943, 0.2197], ["O", 0.9264, 0.9603, 0.637], ["O", 0.0925, 0.1208, 0.759], ["O", 0.0925, 0.4712, 0.3433], ["O", 0.9869, 0.828, 0.3314], ["O", 0.2722, 0.3809, 0.5141], ["Zr", 0.6497, 0.1122, 0.8703], ["Ti", 0.496, 0.0247, 0.1306], ["O", 0.195, 0.0227, 0.9689], ["O", 0.1984, 0.76, 0.0416], ["O", 0.1049, 0.0953, 0.4143], ["Ti", 0.1086, 0.3994, 0.9485], ["O", 0.1451, 0.8308, 0.8082], ["O", 0.6645, 0.4716, 0.1683], ["O", 0.7809, 0.8718, 0.1489], ["O", 0.5396, 0.3462, 0.654], ["Ti", 0.6642, 0.3504, 0.5548], ["Zr", 0.769, 0.8707, 0.6082], ["O", 0.0564, 0.2777, 0.5408], ["O", 0.3429, 0.8474, 0.3582], ["O", 0.1783, 0.9391, 0.2077], ["O", 0.4247, 0.4116, 0.2106], ["O", 0.0359, 0.1528, 0.1828], ["Zr", 0.5392, 0.3417, 0.065], ["O", 0.0622, 0.5093, 0.0853], ["Zr", 0.6514, 0.0787, 0.3808], ["O", 0.9349, 0.8487, 0.8846], ["Zr", 0.1316, 0.4251, 0.6412], ["O", 0.7156, 0.2023, 0.5089], ["O", 0.4457, 0.619, 0.4539], ["O", 0.9874, 0.5355, 0.5646], ["O", 0.4105, 0.8172, 0.6023], ["O", 0.483, 0.5666, 0.7259], ["Zr", 0.2421, 0.7711, 0.6631], ["Zr", 0.3963, 0.2498, 0.3216], ["Zr", 0.0491, 0.7052, 0.9442], ["Zr", 0.7957, 0.7986, 0.3084], ["O", 0.6188, 0.7212, 0.3461], ["Ti", 0.1826, 0.0909, 0.1242], ["O", 0.54, 0.1051, 0.7226], ["O", 0.2193, 0.3053, 0.2611], ["O", 0.3488, 0.726, 0.8477], ["O", 0.179, 0.2471, 0.9924], ["O", 0.3896, 0.8889, 0.0773], ["Zr", 0.6415, 0.5819, 0.8291], ["O", 0.7797, 0.9426, 0.4285], ["Zr", 0.859, 0.5011, 0.1143], ["O", 0.7713, 0.4782, 0.9271]]}, "run_times": ["r²SCAN and HSE06 on the channel's crystal in our DFT code (8 atoms): 8 s on 16 vCPUs (Intel Xeon).", "melt, quench and vibrations of the glass with PET-MAD, 6 runs (99 atoms): 1,515 to 1,631 s each on 4 vCPUs (AMD EPYC).", "r²SCAN relaxation of the glass in our DFT code, 6 runs (99 atoms): 95 to 451 s each on 16 vCPUs (AMD EPYC, Intel Xeon).", "levels of the glass in our DFT code, once with HSE06 and twice with dielectric-dependent PBE0, 6 runs (99 atoms): 178 to 382 s each on 16 vCPUs (AMD EPYC, Intel Xeon).", "melt and quench of the insulator on the channel with PET-MAD, 10 runs (270 atoms): 602 to 2,351 s each on 16 vCPUs (AMD EPYC, Intel Xeon).", "r²SCAN relaxation of the stack in our DFT code, 10 runs (366 atoms): 251 to 427 s each on 16 vCPUs (Intel Xeon)."]}